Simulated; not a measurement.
{"fragment": "AlH(CH3)2", "formula": "AlC2H7", "covered_by": "Ru*, 24 in the cell, or 22.3 a nm²", "face": "RuAl(100)", "about": "Part of a network of reactions for the thermal atomic layer deposition of RuAl on itself. The slab was cut from the crystal at rev-vdW-DF2's lattice (a = 2.993 Å), and is 8.8 Å thick, with its lowest 57% of atoms held and Al outermost. In rev-vdW-DF2 it had the lowest surface energy of 8 endings of 5 low-index faces that aren't polar, each in its smallest cell, at chemical potentials midway between those of the film's equilibria with its two neighbouring solids. In rev-vdW-DF2's tests of this slab with Cl, CO and an adatom, a finer k-mesh than the energies' moved an energy of adsorption by up to 0.02 eV (0.9%), a wider cell (where the site was the same) by 0.02 eV (0.9%), and more held layers by 0.02 eV (1.2%), where the percentages are of those energies' mean size.", "method": "Plane-wave PAW DFT in our DFT code. rev-vdW-DF2 made the structures and vibrations, from starts that learned potentials proposed, and r²SCAN+rVV10, optB88-vdW and RPBE are single points on those structures. optB88-vdW is close kin to rev-vdW-DF2, so their agreement shows little. RPBE has no dispersion, so it binds large fragments too weakly, to the slab and to each other. A star marks what is adsorbed. Energies are electronic, with no zero-point energy unless they say so. PET-MAD ran with D3 dispersion. The slab is Al48Ru36, with its lowest 48 atoms held, in a cell of 1.07 nm² by 30 Å, with a dipole correction. Its k-mesh is 2×2 shifted for structures and 3×3 for energies, which are extrapolated from a Gaussian smearing of 0.2 eV. Each energy had a search for lower electronic states. rev-vdW-DF2's also tested for a magnet, and the other methods have spin only where it found one. In a bond or a structure the slab's atoms are marked (s) and the layer's (l), and z is from the slab's highest atom under the layer alone. Atoms count as bonded within 1.22 times the sum of their covalent radii plus 0.1 Å, and hollows of different stacking aren't told apart. Wavenumbers are with the slab held still, so by the reduced mass the stretch of a bond to one of its atoms is too low, by up to about half where that atom is much the lighter. The layer is held still too, so the stretch of a heavy atom's bond to one of its light atoms can be several times too low. The layer serves as the surface. Its atoms stay near their places in the lowest arrangement found in which all touch the slab, and none of the slab's moves by over about 1.8 Å. Each energy is taken against that layer alone. Whatever the equation names is added to the whole layer. Whether such a layer would form, or last at a process's temperature, isn't tested here.", "the_layer_alone_in_rev-vdW-DF2": {"copies_by_their_bonds": {"Ru to 4 Al and 1 Ru": 12, "Ru to 1 Al": 12}, "contacts_of_bonding_length_between_copies": {"Ru–Ru": 96}}, "known_errors": ["Against 9 binding energies of H, O and small molecules on Ru, Rh and Ir, derived from measurements, the mean absolute error was 0.33 eV (29% of the mean size) in rev-vdW-DF2, 0.49 (43%) in r²SCAN+rVV10, 0.33 (29%) in optB88-vdW and 0.29 (25%) in RPBE. In rev-vdW-DF2, all of them were too strong. RPBE's error is mostly that of NH₃ and two alkanes, which it binds too weakly or not at all. In rev-vdW-DF2, 7 differences between them of over 0.2 eV (0.61 on average) were 25% off, and 100% had the right sign. So rev-vdW-DF2 missed our pass mark (0.2 eV and 25%, with differences under 50% off and 85% right in sign). Trends between faces are barely tested. No measured case had a halogen, a precursor or a large ligand, or was on Mo or a compound.", "In all 26 whole reactions that were checked against tabulated enthalpies (of metal halides, carbonyls and RuO₄), all four methods put the way from the gaseous precursor to the film too far uphill, by a mean 1.6 to 1.9 eV a molecule (47% to 57% of the mean size). Their spread doesn't show this error, and how it's shared among the steps is unknown.", "That check is of clean faces. Among spectators only two values were checked, water's binding among O on Ru and CO's barrier to burning among O on Rh (with 0.44 of a layer, against the measured 0.5), and the mean absolute error was 0.18 eV (20% of the mean size) in rev-vdW-DF2, 0.33 (37%) in r²SCAN+rVV10, 0.18 (21%) in optB88-vdW and 0.27 (30%) in RPBE. These are too few for a pass.", "A lower arrangement may exist. A fragment that is no step's reactant has seldom had such a start.", "Of 161 random states and tops on covered faces, a search twice as long from another seed found one lower by over 0.1 eV for 29 (18%), by 1.12 eV at most, and only a higher one for 25. It found one for 1 of the 2 that had none.", "In 14 random cases with no spin in the narrower cells, VASP's r²SCAN+rVV10 gave the saddles' heights over their two ends within 0.008 eV of this program's on average (1.0% of their mean size), and 0.04 eV at worst."], "search": "The learned potential PET-MAD relaxed 112 starts, and then 64 changes to the lowest. The starts brought the free molecule down onto the layer, and as that could bond its centre to the surface, 48 more were docked. Another learned potential relaxed the lowest again, with more starts. DFT relaxed 5 of the proposed structures.", "reaction": "AlH(CH3)2(g) → AlH(CH3)2*", "its_energy_eV": {"covered": {"rev-vdW-DF2": -4.26, "r²SCAN+rVV10": -4.56, "optB88-vdW": -4.04, "RPBE": -2.97, "range": "1.59 eV, 40% of their mean size (0.52 eV without RPBE)", "signs": "agree"}, "clean": {"rev-vdW-DF2": -1.99, "r²SCAN+rVV10": -2.23, "optB88-vdW": -1.97, "RPBE": -1.28}}, "rise_from_the_clean_face_eV": {"rev-vdW-DF2": -2.26, "r²SCAN+rVV10": -2.33, "optB88-vdW": -2.07, "RPBE": -1.69, "range": "0.64 eV, 31% of their mean size (0.26 eV without RPBE)", "signs": "agree"}, "in_rev-vdW-DF2": {"bonded": "Al to 5 Ru; C to 1 Ru (×2); H to 1 Ru", "bonded_on_the_clean_face": "Al to 4 Al and 1 Ru; C to 1 Al; H to 1 Al", "bonds_to_the_slab_Å": {"Al1–Ru(l)": [2.46, 2.46, 2.51, 2.57, 2.89], "C2–Ru(l)": [2.21], "C6–Ru(l)": [2.21], "H10–Ru(l)": [1.66]}, "own_bonds_Å": {"Al1–C2": 2.25, "Al1–C6": 2.25}, "bader_charge_e": 0.75, "bader_charges_e": {"Al1": 1.96, "C2": -0.45, "C6": -0.45}, "work_function_eV": {"the_layer_alone": 5.1, "with_it": 4.36}, "moment_of_the_cell_μB": {"the_layer_alone": 11.41, "with_it": 0.02}, "wavenumbers_cm-1": "123 124 165 193 200 202 225 285 300 420 435 478 512 622 632 647 653 1202 1207 1337 1339 1393 1411 1788 2700 2721 2960 2961 3039 3040", "sum_of_the_atoms_moments_without_their_signs_μB": {"about": "Some moments are opposed, so a change in the cell's moment may be one of their order.", "the_layer_alone": 11.9, "with_it": 7.5}, "structure_Å": "Al1 0.00 0.00 4.47; C2 -2.00 -0.44 5.42; H3 -1.18 -0.27 6.17; H4 -2.36 -1.45 5.67; H5 -2.74 0.33 5.67; C6 2.01 0.36 5.41; H7 2.41 1.35 5.65; H8 1.18 0.22 6.16; H9 2.71 -0.44 5.67; H10 -0.42 2.04 4.79; Ru(l) 0.00 0.00 1.58; Ru(l) 0.41 -2.09 3.03; Ru(l) -0.43 2.09 3.14; Ru(l) -2.07 -0.43 3.21; Ru(l) 2.08 0.39 3.21"}, "doubts": ["Some of these results are doubtful; see the notes after them."], "notes_on_the_results": {"doubts": ["AlH(CH3)2* had the program's warning on its electronic state: changed order.", "In rev-vdW-DF2 3 of 5 starts of AlH(CH3)2* didn't stay as they were. The lowest of those became Al(CH3)2* + H*, 0.18 eV below the given state, which may be short-lived.", "On PET-MAD 92 of 112 starts of AlH(CH3)2* broke up, so it may split as it lands. Its state is only the lowest that stayed whole.", "The layer itself may not last. In rev-vdW-DF2 a structure of it in which a copy rose out of contact with the slab lay 0.42 eV lower, and was set aside.", "The layer alone has a moment in r²SCAN+rVV10 that differs from rev-vdW-DF2's by over 2 μB, so that energy may include the slab's own magnetism."]}, "run_times": ["a search for a fragment's layers with the learned potential PET-MAD (109 atoms): 1,472 s on 16 vCPUs (AMD EPYC).", "anneals by molecular dynamics, and relaxations with a learned potential, and not DFT (108 atoms): 94 s on one shared H100.", "relaxations with a learned potential, and not DFT, 2 runs (108 to 118 atoms): 1 to 33 s each on one shared H100.", "rev-vdW-DF2 relaxation of a slab in our DFT code, 8 runs (108 to 118 atoms): 149 to 2,565 s each on 16 vCPUs (AMD EPYC, Intel Xeon).", "rev-vdW-DF2 single point on a slab in our DFT code, with a search for lower electronic states, 3 runs (108 to 118 atoms): 185 to 850 s each on 32 vCPUs (AMD EPYC).", "a search for a fragment's poses with the learned potential PET-MAD (118 atoms): 1,302 s on 16 vCPUs (AMD EPYC).", "r²SCAN+rVV10 single point on a slab in our DFT code, with a search for lower electronic states, 2 runs (108 to 118 atoms): 279 to 306 s each on 32 vCPUs (AMD EPYC, Intel Xeon).", "optB88-vdW single point on a slab in our DFT code, with a search for lower electronic states, 2 runs (108 to 118 atoms): 135 to 311 s each on 32 vCPUs (AMD EPYC).", "RPBE single point on a slab in our DFT code, with a search for lower electronic states, 2 runs (108 to 118 atoms): 172 to 267 s each on 32 vCPUs (AMD EPYC, Intel Xeon).", "rev-vdW-DF2 single point on a slab in our DFT code, with a search for lower electronic states (108 atoms): 555 s on 16 vCPUs (Intel Xeon).", "rev-vdW-DF2 force constants of an adsorbate by finite differences in our DFT code, 2 runs (118 atoms): 1,044 to 2,501 s each on 16 vCPUs (AMD EPYC, Intel Xeon)."]}